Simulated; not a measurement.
{"formula": "KCrBrCl2", "space_group": "P4/mmm", "property": "Bader charges", "method": {"name": "r²SCAN+U+rVV10 (U = 1 eV on Cr), with Bader's analysis of the density", "program": "our DFT code", "known_error": "In our tests on over 100 crystals, our DFT code's and VASP's mean charges of an element differed by 0.01 e in the median, and by about 0.3 e at most, in perchlorates, where our DFT code's match a calculation with all the electrons."}, "notes": ["A Bader charge is not an oxidation state: in a salt it's usually smaller, and in an alloy it also counts how the atoms share the space.", "Our own script averages the atoms' charges, and gives any maximum of the density on a bond between two like atoms of a non-metal or metalloid to those atoms.", "Electrons between the atoms, as in an electride, count as an atom's unless the density has a maximum there.", "The remaining notes are on the crystal's structure and ground state.", "r²SCAN+U+rVV10 can choose the wrong magnetic order, or give one to a crystal that really has none."], "caution": "The crystal's structure or ground state is in some doubt; see the notes after the results.", "structure": {"cell": {"a": 4.894, "c": 5.289}, "sites": [["K", "1a", 0, 0, 0], ["Cr", "1d", 0.5, 0.5, 0.5], ["Br", "1c", 0.5, 0.5, 0], ["Cl", "2e", 0, 0.5, 0.5]], "relaxed_in": "r²SCAN+U+rVV10 (U = 1 eV on Cr)", "starting_structure": "a calculated one from the Alexandria database"}, "values": {"mean_charges_e": {"K": 0.88, "Cr": 1.35, "Br": -0.72, "Cl": -0.76}, "mean_basin_volumes_Å3": {"K": 22.3, "Cr": 11.1, "Br": 34.6, "Cl": 29.3}}, "ground_state": {"method": "r²SCAN+U+rVV10", "program": "our DFT code", "energy_above_hull_meV_per_atom": 38, "magnetic_order": "ferromagnetic"}, "notes_on_the_results": {"notes": ["The remaining notes are on the crystal's structure and ground state.", "The Cr ions lie on a symmetry axis and, by a rough count from the net moment, may have their d level partly filled, and no run started from a Jahn–Teller distortion that alternates from ion to ion. So r²SCAN+U+rVV10 could have missed a gap that needs such a distortion, or an order of the orbitals or charges.", "The crystal comes out as a metal with its U, which suits insulators: a U favours moments, and an order of charges or orbitals that would open a gap can be missed."]}, "run_times": {"this_property": ["Our DFT code, r²SCAN+U+rVV10 single point with Bader charges (5 atoms, 686 k-points, spin-polarised): 43 s on 4 vCPUs (Intel Xeon)."]}}